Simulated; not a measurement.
{"formula": "TlMo2O2Cl7", "space_group": "Pmmn", "property": "a calculation that gave no result", "of": {"calculation": "the phonons' Boltzmann equation", "settings": {"functional": "r2SCAN+U", "temperature": 300, "grain": 100}}, "method": {"name": "the phonons' Boltzmann equation, for the crystal as relaxed in r²SCAN+U+rVV10 (U = 2.7 eV on Mo)", "program": "dft"}, "notes": ["The remaining notes are on the crystal's structure and ground state.", "r²SCAN+U+rVV10 can choose the wrong magnetic order, or give one to a crystal that really has none.", "A U can give moments to a compound with one d electron that really has none, as it does the metal SrVO₃, and VO₂, whose ions really pair."], "caution": "The crystal's structure or ground state is in some doubt; see the notes after the results.", "structure": {"origin_choice": 2, "cell": {"a": 6.894, "b": 9.517, "c": 8.813}, "sites": [["Tl", "2a", 0.25, 0.25, 0.0502], ["Mo", "4e", 0.25, 0.5659, 0.6777], ["O", "4e", 0.25, 0.0075, 0.5076], ["Cl", "2b", 0.25, 0.75, 0.9076], ["Cl", "4f", 0.5097, 0.25, 0.3996], ["Cl", "8g", 0.0085, 0.0559, 0.8061]], "relaxed_in": "r²SCAN+U+rVV10 (U = 2.7 eV on Mo)", "starting_structure": "a calculated one from the Materials Project"}, "ground_state": {"method": "r²SCAN+U+rVV10", "program": "dft", "energy_above_hull_meV_per_atom": 34, "magnetic_order": "antiferromagnetic"}, "notes_on_the_results": {"notes": ["The conductivity isn't settled, since in 1 of the first 2 pairs of displaced supercells the electrons settled with other magnetic moments than the crystal's at rest.", "The remaining notes are on the crystal's structure and ground state.", "A U works against bonds between atoms of Mo or W, and favours moments in their place. In this crystal, atoms of Mo or W have moments, and their polyhedra share edges or faces. Not all such neighbours really bond. But if these do, their moments, their couplings and the gap may be false, and a form with shorter bonds may be more stable. An oxide may also seem much more stable than it is: of 36 with such moments, the U lowered the energy above the hull in 28, and by over 100 meV per atom in 11.", "The gap in r²SCAN+U+rVV10 may be too narrow, but a U on Mo or W can also open a gap in a crystal that is really a metal."]}, "run_times": {"this_calculation": ["Drawing of randomly displaced supercells: 4 s on 4 vCPUs (AMD EPYC).", "r²SCAN+U+rVV10 single point, 4 runs (spin-polarised): from 70 s (144 atoms, 2 k-points) to 2.0 min (240 atoms, 1 k-point) on 16 vCPUs (AMD EPYC), summing to 6.5 min.", "Together these used 1.7 vCPU-hours."]}}